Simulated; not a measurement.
{"property": "migration barrier of a dopant or an impurity", "host": "WS2", "host_structure": "bulk 2H", "guest": "Fe", "defect": "interstitial Fe", "charge": 1, "unpaired_electrons": 3, "choice_of_charge": "A rough first look in r²SCAN tried the charges +3, +2, +1 and 0, and set aside +3, for which it had no lowest form that held its carriers. This one was taken as the lowest of the rest over part of the gap. It needn't be the stable one at a given Fermi level.", "definition": "The highest point of the lowest path that was found on which the guest can travel without end in at least one direction, counted from the defect's lowest form (a form is a relaxed local minimum), at a fixed charge and spin. As for diffusion in equilibrium, the path needn't pass through that form, though a guest that starts there has to get out of it first. The guest may take a host atom's site while that atom stays beside it (within 3.3 Å for the lowest form, unless the path has a lower one, and about 4.7 Å on the way, or 0.3 Å more in the larger cell). It leaves out the energy to form the defect, and any trapping at others.", "method": "Plane-wave PAW DFT in our DFT code, on the host's measured lattice (Schutte et al., 1987, doi:10.1016/0022-4596(87)90057-0), with the supercell fixed and all atoms free, but for one far atom in each layer, whose two coordinates along the layer were fixed to keep the layers in register. Forms were relaxed from many starts and joined by climbing-image elastic bands, in r²SCAN at 420 eV, in 72 sites with one mean-value k-point. The search then went on from its low forms and hops in 192 sites with one mean-value k-point. In all it took 125 relaxations and 67 bands in r²SCAN. r²SCAN's barrier is from single points on the deciding structures, at 520 eV with 2×2×2 k-points. HSE06's adds to each of those the change from r²SCAN to HSE06 in the 72-site cell, where both relaxed the forms and the bands. HSE06 had no search of its own. The number of unpaired electrons was held, and a path on which it changes could be lower. A charged cell has a uniform background, and no correction, which would nearly cancel in a barrier. There is no zero-point, thermal, spin–orbit or added dispersion term.", "known_errors": "Against measured barriers of interstitials, r²SCAN missed 13 in covalent semiconductors, mostly silicon, by 0.11 eV on average (at worst 0.75 too low); 5 of H, Li and He in TiO₂, SnO₂ and In₂O₃ by 0.42 eV on average (at worst 1.15 too low); and 10 loosely measured ones, most in nitrides, by 0.43 eV on average (at worst 1.15 too low). HSE06 did about as well. None was of a halogen or in HfO₂, ZrO₂ or Al₂O₃, and a measured barrier can include trapping or be along a harder direction. The search can miss a lower form or path. A second one, with other random starts and twice the effort, moved 3 of 97 barriers by over 0.1 eV. VASP, on the same structures, came within 0.02 eV of 18 r²SCAN barriers of closed-shell defects in hosts with a gap, on average, and 0.11 at worst.", "migration_barrier_eV": {"r2SCAN": 0.49, "HSE06": 0.4}, "r2SCAN_barrier_is_for_travel": "within the (0 0 1) plane", "directions": {"about": "These are r²SCAN's as relaxed, and those by extent count from form A. Directions and planes are in the conventional cell, and stand for their equivalents, which together may span more dimensions than one path does. All but the lowest had a lighter search, and so are upper bounds.", "r2SCAN_barriers_by_extent_of_travel_eV": {"within the (0 0 1) plane": 0.5}}, "path": {"about": "Structures and energies here are r²SCAN's as relaxed, before the final single points, and energies count from form A. A letter stands for all of a form's copies by symmetry, and a hop may be taken either way. Up to five of the lowest forms are listed, with those on the path. Other atoms than those named may lie well off their sites.", "forms": {"A": {"r2SCAN_energy_eV": 0.0, "is": "Fe between the sites. Nearest to the guest are 4 S at 2.13 to 2.22 Å."}, "B": {"r2SCAN_energy_eV": 0.13, "is": "Fe between the sites. Nearest to the guest are 6 S at 2.40 Å."}, "C": {"r2SCAN_energy_eV": 4.38, "is": "Fe between the sites. Nearest to the guest are 3 W at 2.22 Å, 3 S at 2.29 Å and 3 S at 2.49 Å."}, "D": {"r2SCAN_energy_eV": 5.12, "is": "Fe 0.7 Å from a site of S, with a displaced S atom 1.9 Å from it. Nearest to the guest are 1 S at 1.89 Å and 3 W at 2.32 Å."}}, "hops": [{"hop": 1, "between": ["A", "B"], "largest_moves": "Fe by 1.9 Å", "r2SCAN_energies_along_it_eV": [0.0, 0.24, 0.5, 0.27, 0.13], "is_the_highest": true, "its_moments_or_occupations_change_on_the_way": true}], "a_sequence_of_hops_that_repeats": [1, 1], "at_the_highest_saddle": "Nearest to the guest are 3 S at 2.13 to 2.19 Å."}, "other_spins_with_energies_over_this_lowest_form": [{"unpaired_electrons": 1, "lowest_form_eV": {"r2SCAN_in_the_smaller_cell": 0.61}, "top_of_its_path_eV": {"r2SCAN_in_the_smaller_cell": 1.31}}], "r2SCAN_as_relaxed_by_sites_in_the_supercell_eV": {"72": 0.5, "192": 0.5, "72, for the larger cell's form and saddle": 0.5}, "structures": {"about": "The cells are the host's measured ones. The atoms are those within 4.5 Å of the guest, in Å from it, as r²SCAN relaxed them. The saddle needn't lie beside the lowest form.", "space_group": "P6_3/mmc (194)", "conventional_cell_ang": [[3.153, 0.0, 0.0], [-1.577, 2.731, 0.0], [0.0, 0.0, 12.323]], "supercell_ang": [[12.612, 0.0, 0.0], [-6.306, 10.922, 0.0], [0.0, 0.0, 24.646]], "lowest_form": ["Fe 0.00 0.00 0.00", "S 0.00 0.00 2.13", "S 1.62 -0.93 -1.19", "S 0.00 1.87 -1.19", "S -1.62 -0.93 -1.20", "W 0.00 0.00 -2.78", "S 1.56 2.72 2.00", "S 3.14 -0.01 2.00", "S -1.57 2.72 1.99", "S 1.57 -2.72 1.99", "S -3.14 -0.01 2.00", "S -1.58 -2.72 1.99", "S 0.00 -3.64 -1.16", "S -3.15 1.82 -1.16", "S 3.15 1.82 -1.16", "W 0.00 1.85 3.60", "W 1.60 -0.93 3.60", "W -1.60 -0.93 3.60", "W 1.59 2.74 -2.74", "W 1.57 -2.75 -2.74", "W -1.59 2.74 -2.73", "W 3.17 0.01 -2.74", "W -1.58 -2.75 -2.74", "W -3.17 0.01 -2.74"], "highest_saddle": ["Fe 0.00 0.00 0.00", "S 0.79 0.46 -1.93", "S -0.95 1.41 1.38", "S 0.75 -1.53 1.38", "S 2.28 1.32 1.30", "W 0.70 0.40 2.89", "S -0.80 -2.27 -1.80", "S -2.36 0.44 -1.80", "S -2.42 -1.40 1.34", "S 2.33 -2.28 -1.81", "S -0.81 3.16 -1.81", "W 0.77 -1.40 -3.41", "W -0.83 1.37 -3.41", "W -0.87 -2.33 2.93", "W -2.46 0.42 2.93", "S 3.91 0.44 -1.80", "S 2.34 3.17 -1.80", "S 0.72 4.07 1.33", "S 3.88 -1.41 1.33", "W -2.39 -1.38 -3.36", "W 2.38 1.37 -3.40", "W 2.34 -2.33 2.93", "W -0.85 3.19 2.93", "S -4.02 1.33 1.35", "S -0.85 -4.15 1.35"]}, "warnings_in_any_run_including_those_set_aside": {"cutoff_below_recommended": "The cutoff of 420 eV is below the recommended 500 eV.", "changed_orbitals": "An atom's p, d or f electrons moved to other orbitals or atoms between two SCF runs.", "changed_spin": "The magnetic moment of an atom or the cell changed by 0.1 Bohr magnetons between two SCF runs.", "neb_electronic_states": "The barrier may be based on energies from two different electronic states.", "neb_end_point": "The last end point has a residual force of 0.0529 eV/Å, so the barrier from this end point is underestimated.", "barrier_in_doubt": "The path is highest at an end point, so it has no barrier, to the accuracy of force_tolerance."}, "run_times": ["a first look at one charge, with several r²SCAN relaxations side by side, in our DFT code (73 atoms): 819 s on 16 vCPUs (AMD EPYC).", "a stretch of the search, which is many r²SCAN relaxations and elastic bands, in our DFT code, 7 runs (73 atoms): 2,756 to 7,825 s each on 16 vCPUs (AMD EPYC, Intel Xeon).", "r²SCAN single point, in our DFT code, 6 runs (73 atoms): 16 to 61 s each on 16 vCPUs (AMD EPYC, Intel Xeon).", "a stretch of the search, which is many r²SCAN relaxations and elastic bands, in our DFT code, 2 runs (193 atoms): 1,748 to 6,136 s each on 32 vCPUs (AMD EPYC).", "r²SCAN single point, at the higher cutoff and on the finer mesh, in our DFT code, 3 runs (193 atoms): 562 to 910 s each on 16 vCPUs (AMD EPYC).", "relaxations in r²SCAN and then in HSE06, in our DFT code, 2 runs (73 atoms): 264 to 421 s each on 16 vCPUs (AMD EPYC).", "elastic bands in r²SCAN and then in HSE06, with their ends' relaxations, in our DFT code (73 atoms): 1,431 s on 16 vCPUs (AMD EPYC).", "HSE06 single point, in our DFT code (73 atoms): 260 s on 16 vCPUs (AMD EPYC)."]}